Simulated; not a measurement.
{"formula": "Sr2Rh5Si4", "space_group": "Fmmm", "property": "Bader charges", "method": {"name": "r²SCAN, with Bader's analysis of the density", "program": "our DFT code", "known_error": "In our tests on over 100 crystals, our DFT code's and VASP's mean charges of an element differed by 0.01 e in the median, and by about 0.3 e at most, in perchlorates, where our DFT code's match a calculation with all the electrons."}, "notes": ["Sites are numbered by element in the order of the structure's list, and are given only where an element's atoms differ by 0.05 e or more.", "A Bader charge is not an oxidation state: in a salt it's usually smaller, and in an alloy it also counts how the atoms share the space.", "Our own script averages the atoms' charges, and gives any maximum of the density on a bond between two like atoms of a non-metal or metalloid to those atoms.", "Electrons between the atoms, as in an electride, count as an atom's unless the density has a maximum there."], "structure": {"cell": {"a": 5.737, "b": 10.121, "c": 13.512}, "sites": [["Sr", "8i", 0, 0, 0.3682], ["Rh", "4a", 0, 0, 0], ["Rh", "8e", 0.25, 0.25, 0], ["Rh", "8f", 0.25, 0.25, 0.25], ["Si", "16m", 0, 0.1609, 0.1285]], "relaxed_in": "r²SCAN", "starting_structure": "a calculated one from the Open Quantum Materials Database"}, "values": {"mean_charges_e": {"Sr": 1.42, "Rh": -1.03, "Si": 0.57}, "charges_of_unlike_sites_e": {"Rh1": -1.07, "Rh2": -0.83, "Rh3": -1.2}, "mean_basin_volumes_Å3": {"Sr": 17.8, "Rh": 20.8, "Si": 14.1}}, "ground_state": {"method": "r²SCAN", "program": "our DFT code", "energy_above_hull_meV_per_atom": 49, "magnetic_order": "none"}, "run_times": {"this_property": ["Our DFT code, r²SCAN single point with Bader charges (11 atoms, 480 k-points): 64 s on 4 vCPUs (AMD EPYC)."]}}